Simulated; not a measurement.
{"formula": "Sr4ZnGa3", "space_group": "Imm2", "property": "electric field gradients and quadrupole couplings", "method": {"name": "r²SCAN", "program": "dft", "known_error": "In our tests on 74 crystals, 83 quadrupole couplings of various elements lay typically 10% from the measured ones, and within 25% four times in five, though small ones can be far off."}, "notes": ["The gradients are for atoms at rest. Vzz is the tensor's principal value of largest size. A coupling is the size of eQVzz/h, for the isotope's tabulated quadrupole moment Q (Stone, IAEA, INDC(NDS)-0833, 2021). A site's number counts its element's sites in the structure's order."], "caution": "Some of these results are doubtful; see the notes after them.", "values": {"sites": {"Sr1": {"Vzz_1e21_V_per_m2": 1.68, "asymmetry": 0.82, "isotope": "87Sr", "quadrupole_coupling_size_MHz": 12.4, "highest_NQR_line_MHz": 1.94}, "Sr2": {"Vzz_1e21_V_per_m2": 1.97, "asymmetry": 0.91, "isotope": "87Sr", "quadrupole_coupling_size_MHz": 14.5, "highest_NQR_line_MHz": 2.24}, "Sr3": {"Vzz_1e21_V_per_m2": -1.24, "asymmetry": 0.57, "isotope": "87Sr", "quadrupole_coupling_size_MHz": 9.16, "highest_NQR_line_MHz": 1.49}, "Sr4": {"Vzz_1e21_V_per_m2": 1.29, "asymmetry": 0.96, "isotope": "87Sr", "quadrupole_coupling_size_MHz": 9.51, "highest_NQR_line_MHz": 1.46}, "Zn": {"Vzz_1e21_V_per_m2": -6.41, "asymmetry": 0.87, "isotope": "67Zn", "quadrupole_coupling_size_MHz": 18.9, "highest_NQR_line_MHz": 5.11}, "Ga1": {"Vzz_1e21_V_per_m2": -2.54, "asymmetry": 0.64, "Vzz_axis": "along a", "isotope": "69Ga", "quadrupole_coupling_size_MHz": 10.5, "highest_NQR_line_MHz": 5.61}, "Ga2": {"Vzz_1e21_V_per_m2": -1.97, "asymmetry": 0.91, "Vzz_axis": "along a", "isotope": "69Ga", "quadrupole_coupling_size_MHz": 8.16, "highest_NQR_line_MHz": 4.61}, "Ga3": {"Vzz_1e21_V_per_m2": -5.7, "asymmetry": 0.93, "Vzz_axis": "along b", "isotope": "69Ga", "quadrupole_coupling_size_MHz": 23.6, "highest_NQR_line_MHz": 13.4}}}, "structure": {"cell": {"a": 4.458, "b": 4.668, "c": 23.932}, "sites": [["Sr", "2a", 0, 0, 0], ["Sr", "2a", 0, 0, 0.391], ["Sr", "2b", 0, 0.5, 0.1442], ["Sr", "2b", 0, 0.5, 0.7505], ["Zn", "2a", 0, 0, 0.546], ["Ga", "2a", 0, 0, 0.851], ["Ga", "2b", 0, 0.5, 0.2913], ["Ga", "2b", 0, 0.5, 0.6008]], "relaxed_in": "r²SCAN", "starting_structure": "a calculated one, made by putting other elements into a structure from the Materials Project or the Crystallography Open Database and relaxing it with the learned potential PET-OMat"}, "ground_state": {"method": "r²SCAN", "program": "dft", "energy_above_hull_meV_per_atom": 42, "magnetic_order": "none"}, "notes_on_the_results": {"notes": ["By Löwdin's projections, Ga1's p orbital along the axis of Vzz holds 0.74 electrons, and the two across it 0.82 each on average; Ga2's p orbital along the axis of Vzz holds 0.74 electrons, and the two across it 0.83 each on average; Ga3's p orbital along the axis of Vzz holds 1.03 electrons, and the two across it 0.87 each on average. These counts move charge from anions to cations, so they compare only between sites with like neighbours, and to about 0.03 electron. In our tests an imbalance of under 0.2 electron followed the gradient poorly.", "At Sr1, Sr2, Sr3, Sr4 and Zn, a coarser mesh of k-points may change the gradient by up to a quarter, or by 0.04 × 10²¹ V/m² where it is small.", "Where the asymmetry is near 1, Vzz's sign and axis say little.", "The remaining notes are on the crystal's structure and ground state.", "Another structure of this formula, one from Alexandria in space group Pmm2, lies 8 meV per atom below the crystal."]}, "run_times": {"this_property": ["r²SCAN single point with electric field gradients, 2 runs (8 atoms): 22 s (800 k-points) and 34 s (1,620 k-points) on 16 vCPUs (AMD EPYC).", "r²SCAN single point (8 atoms, 432 k-points): 54 s on 4 vCPUs (AMD EPYC).", "Together these used 19 vCPU-minutes."]}}